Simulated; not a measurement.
{"formula": "MgRh4Zn3", "space_group": "R-3m", "property": "relaxed structure and formation energy", "method": {"name": "r²SCAN", "program": "dft", "known_error": "On alloys and other crystals with few anions or none in our tests, it missed measured formation enthalpies by 0.05 eV per atom and volumes by 1.5% on average. Its competing phases and elements may have used any of our builds. Put on one zero, their energies agreed within 0.13 meV per atom in nine of ten, but about one magnetic run in fifty ended in another state."}, "notes": ["A learned potential took the relaxation's first steps, and DFT finished it. No distortion of lower symmetry was looked for, except any that an order of spins or orbitals brings, so the crystal may be unstable against one.", "The hull is built from a list of measured and predicted phases of these elements, in the same method. Most of those were relaxed by a learned potential and then loosely by DFT, which in a few left the potential's cell as it was.", "In our tests the cohesive energies of 22 transition metals missed by 0.4 eV per atom on average, and a compound carries its elements' errors in proportion.", "The states at the Fermi level are averaged over about 0.1 eV.", "A label such as Rh1 counts that element's sites, in the structure's order.", "The formation energy is relative to hcp Mg, fcc Rh and hcp Zn."], "values": {"formation_energy_eV_per_atom": -0.447, "energy_above_hull_meV_per_atom": 1, "cohesive_energy_eV_per_atom": 3.93, "band_gap_eV": 0.0, "states_at_fermi_level_per_eV_per_atom": 0.5, "unenhanced_sommerfeld_coefficient_mJ_per_K2_per_mol_of_atoms": 1.18, "density_g_per_cm3": 9.64, "volume_Å3_per_atom": 13.61, "magnetic_order": "none", "dimensions_of_bonding": 3, "is_polar": false, "nearest_neighbours_Å": {"Rh–Zn": 2.56, "Mg–Rh": 2.62}, "neighbours": {"Mg": "8 Rh (6 at 2.62 and 2 at 2.65 Å) and 6 Zn at 2.99 Å", "Rh1": "7 Zn (1 at 2.58, 3 at 2.59 and 3 at 2.63 Å), 1 Mg at 2.65 Å and 6 Rh (3 at 2.95 and 3 at 3.01 Å)", "Rh2": "5 Zn (1 at 2.56, 3 at 2.58 and 1 at 2.63 Å), 3 Mg at 2.62 Å and 6 Rh (3 at 3.01 and 3 at 3.06 Å)", "Zn1": "8 Rh (2 at 2.56 and 6 at 2.59 Å) and 6 Zn at 3.02 Å", "Zn2": "8 Rh (4 at 2.58 and 4 at 2.63 Å), 3 Mg at 2.99 Å and 3 Zn at 3.02 Å"}, "lowest_mixture_of_other_formulas": [{"formula": "MgRh6Zn5", "space_group": "Immm", "share_of_atoms": 0.75, "formation_energy_eV_per_atom": -0.445, "structure_is_from": "Alexandria"}, {"formula": "MgRh2Zn", "space_group": "P4/mmm", "share_of_atoms": 0.25, "formation_energy_eV_per_atom": -0.457, "structure_is_from": "OQMD"}], "energy_above_that_mixture_meV_per_atom": 1}, "structure": {"cell": {"a": 4.255, "c": 20.833}, "sites": [["Mg", "3a", 0, 0, 0], ["Rh", "6c", 0, 0, 0.1274], ["Rh", "6c", 0, 0, 0.3773], ["Zn", "3b", 0, 0, 0.5], ["Zn", "6c", 0, 0, 0.2512]], "relaxed_in": "r²SCAN", "before_relaxation": {"source": "a calculated one from the Alexandria database", "space_group": "R-3m", "cell": {"a": 4.31, "c": 21.055}, "sites": [["Mg", "3a", 0, 0, 0], ["Rh", "6c", 0, 0, 0.1273], ["Rh", "6c", 0, 0, 0.3771], ["Zn", "3b", 0, 0, 0.5], ["Zn", "6c", 0, 0, 0.2512]]}}, "notes_on_the_results": {"notes": ["Another structure of this formula, one from our own calculations in space group P4/mmm, is level with the crystal, and has nearly the same volume.", "The relaxed crystal is itself among the listed phases, one from Alexandria.", "No lower state came from starting with parallel or opposed spins."]}, "run_times": {"relaxation_and_ground_state": ["The learned potential PET-MAD, first guess at the structure, which DFT may not use (8 atoms): 20 s on 4 vCPUs (AMD EPYC).", "r²SCAN single point, 11 runs: from 6 s (8 atoms, 256 k-points, light settings) to 16 s (16 atoms, 128 k-points, spin-polarised, light settings) on 4 vCPUs (AMD EPYC), summing to 2.1 min.", "r²SCAN relaxation (8 atoms, 392 k-points, 4 steps): 17 s on 4 vCPUs (AMD EPYC).", "r²SCAN relaxation (8 atoms, 864 k-points, 4 steps): 11 s on 16 vCPUs (AMD EPYC).", "r²SCAN single point with band energies (8 atoms, 500 k-points, bands at 213 k-points): 8 s on 16 vCPUs (AMD EPYC).", "Together these used 16 vCPU-minutes."]}}